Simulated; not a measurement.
{"formula": "Li3Rh3GeO8", "space_group": "R-3m", "property": "band gap", "method": {"name": "HSE06, without phonons or spin–orbit coupling, but for the values that name the coupling", "program": "dft", "known_error": "In our tests on 13 compounds of Ru, Rh or Os without moments, to which it gave under 2.3 eV, HSE06's gap was always wider than the measured one, by 0.35 eV on average."}, "notes": ["If this gap lies between the filled and the empty d levels of Rh, excitations within that shell can absorb light far below it.", "Coordinates of k are in the reciprocal axes of the conventional cell."], "values": {"band_gap_eV": 3.26, "gap_type": "direct", "valence_top_at": "zone-boundary point k = (0, 0.5, 1)", "conduction_bottom_at": "zone-boundary point k = (0, 0.5, 1)", "least_direct_gap_eV": 3.26, "band_gap_with_spin_orbit_eV": 3.26}, "structure": {"cell": {"a": 5.975, "c": 14.434}, "sites": [["Li", "9d", 0.5, 0, 0.5], ["Rh", "9e", 0.5, 0, 0], ["Ge", "3a", 0, 0, 0], ["O", "6c", 0, 0, 0.2571], ["O", "18h", 0.1546, 0.8454, 0.0718]], "relaxed_in": "r²SCAN", "starting_structure": "a calculated one from the Alexandria database"}, "ground_state": {"method": "r²SCAN", "program": "dft", "energy_above_hull_meV_per_atom": 26, "band_gap_eV": 1.75, "magnetic_order": "none"}, "notes_on_the_results": {"notes": ["Spin–orbit coupling doesn't change the gap in r²SCAN on this structure, and so is taken not to change HSE06's."]}, "run_times": {"this_property": ["HSE06 single point (15 atoms, 4×4×4 k-mesh): 8 s on 16 vCPUs (AMD EPYC).", "r²SCAN+SOC single point with band energies (15 atoms, 4×4×4 k-mesh, with a search for the band edges over many further k-points): 9 s on 16 vCPUs (Intel Xeon).", "Together these used 4.5 vCPU-minutes.", "Of these, the runs added for a study of the band edges with spin–orbit coupling (methods run: r²SCAN+SOC) used 2.4 vCPU-minutes.", "A calculation may also rest on runs that weren't added for it."]}}